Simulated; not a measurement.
{"formula": "HgAsP", "space_group": "C2", "property": "phonon spectrum", "method": {"name": "harmonic phonons by finite displacements in r²SCAN+rVV10", "program": "The DFT code for the forces and phonopy 4.13 for the dynamical matrices, with our own scripts for the force constants, their interpolation and the sums", "known_error": "In our tests on crystals that r²SCAN makes metals without moments, the entropy at 298 K was typically 2% from the measured one and at worst 13% too low (13 crystals), the highest optical frequency at Γ, without any longitudinal shift, typically 4% and at worst 14% (14), and the zone's boundary wasn't tested. Those tests had phonopy's usual interpolation, and not this one, which hasn't been tested against measurement. It's least sure for the softest sound waves, which it can make too stiff or too soft, and so for the displacements, above all in layers, chains or molecules."}, "notes": ["The electrons are smeared by 0.15 eV, which weakens any anomaly that comes from the Fermi surface.", "The sums over the modes are given whether or not the crystal survives to each temperature, and leave out anharmonicity, thermal expansion and the electrons' part.", "The k-points can move a metal's low modes far: in our tests a denser mesh raised one by half in one metal, and made a large imaginary one real in another.", "An instability that the Fermi surface causes between the calculated wavevectors could be missed, as could a weak one to a uniform strain.", "The Debye temperature is that of a Debye spectrum with the same mean frequency, and can lie far from the usual one, which rests on the sound waves.", "Wavevectors q are in the reciprocal axes of the conventional cell.", "The values leave out spin–orbit coupling."], "caution": "Some of these results are doubtful; see the notes after them.", "values": {"has_imaginary_modes": null, "highest_frequency_cm-1": 383, "optical_frequencies_at_gamma_cm-1": [25, 29, 41, 44, 81, 125, 130, 140, 176, 178, 274, 298, 321, 324, 383], "frequencies_at_zone_boundary_cm-1": {"q = (0, 0, 1/2)": [15, 18, 26, 26, 38, 41, 47, 56, 119, 136, 140, 170, 171, 278, 303, 321, 334, 381], "q = (1, 0, 0)": [15, 17, 24, 38, 38, 51, 96, 100, 109, 128, 142, 160, 171, 273, 298, 315, 338, 381], "q = (1, 0, 1/2)": [15, 21, 25, 33, 45, 50, 94, 95, 112, 128, 143, 159, 176, 277, 302, 314, 343, 382], "q = (1/2, 1/2, 1/2)": [24, 29, 37, 41, 71, 75, 93, 96, 97, 135, 137, 162, 173, 284, 301, 333, 342, 376], "q = (1/2, 1/2, 0)": [29, 30, 38, 40, 71, 76, 95, 96, 97, 135, 137, 167, 174, 293, 304, 335, 342, 378]}, "dispersion_cm-1": {"(ζ, 0, 0)": {"ζ = 0": [0, 0, 0, 25, 29, 41, 44, 81, 125, 130, 140, 176, 178, 274, 299, 321, 324, 383], "ζ = 1/4*": [13, 18, 29, 31, 39, 41, 72, 77, 114, 140, 141, 175, 178, 279, 300, 321, 323, 381], "ζ = 1/2*": [12, 31, 32, 35, 44, 53, 66, 108, 120, 134, 141, 168, 179, 283, 301, 317, 326, 380], "ζ = 3/4*": [14, 27, 29, 41, 45, 49, 76, 106, 118, 134, 142, 164, 172, 277, 300, 315, 334, 381], "ζ = 1": [15, 17, 24, 38, 38, 51, 96, 100, 109, 128, 142, 160, 171, 273, 298, 315, 338, 381]}, "(0, ζ, 0)": {"ζ = 0": [0, 0, 0, 25, 29, 41, 44, 81, 125, 130, 140, 176, 178, 274, 299, 321, 324, 383], "ζ = 1/4*": [16, 20, 29, 41, 51, 56, 60, 80, 124, 126, 128, 174, 175, 289, 294, 329, 332, 380], "ζ = 1/2*": [21, 27, 34, 46, 75, 80, 86, 97, 99, 112, 128, 169, 172, 287, 305, 336, 341, 378], "ζ = 3/4*": [20, 27, 37, 50, 54, 58, 94, 95, 106, 129, 132, 165, 169, 277, 313, 316, 341, 380], "ζ = 1": [15, 17, 24, 38, 38, 51, 96, 100, 109, 128, 142, 160, 171, 273, 298, 315, 338, 381]}, "(0, 0, ζ)": {"ζ = 0": [0, 0, 0, 25, 29, 41, 44, 81, 125, 130, 140, 176, 178, 274, 299, 321, 324, 383], "ζ = 1/8": [4, 8, 12, 24, 29, 41, 44, 79, 126, 131, 140, 176, 180, 279, 300, 321, 327, 382], "ζ = 1/4*": [11, 16, 22, 25, 30, 41, 42, 73, 125, 131, 140, 172, 175, 276, 301, 321, 329, 382], "ζ = 3/8*": [13, 20, 22, 28, 38, 40, 41, 64, 121, 135, 140, 170, 172, 278, 302, 321, 332, 381], "ζ = 1/2": [15, 18, 26, 26, 38, 41, 47, 56, 119, 136, 140, 170, 171, 278, 303, 321, 334, 381]}}, "density_of_states": {"bin_width_cm-1": 20, "percent_of_modes": [2, 17, 9, 9, 6, 7, 9, 2, 11, 0, 0, 0, 0, 1, 5, 6, 7, 2, 4, 1]}, "mean_frequency_cm-1": 153, "mean_frequency_by_element_cm-1": {"Hg": 54, "As": 143, "P": 263}, "debye_temperature_of_the_mean_frequency_K": 294, "widest_gap_cm-1": 92, "branch_groups": [{"branches": 11, "range_cm-1": [0, 143], "kinetic_energy_percent": {"Hg": 54, "As": 34, "P": 12}}, {"branches": 2, "range_cm-1": [159, 181], "kinetic_energy_percent": {"As": 72, "P": 27}}, {"branches": 4, "range_cm-1": [273, 344], "kinetic_energy_percent": {"P": 79, "As": 21}}, {"branches": 1, "range_cm-1": [376, 383], "kinetic_energy_percent": {"P": 100}}], "zero_point_energy_meV_per_atom": 28.5, "vibrational_free_energy_meV_per_atom": {"50 K": 26, "100 K": 19, "200 K": -9, "298 K": -48, "600 K": -209, "1000 K": -482}, "vibrational_entropy_J_per_K_mol_atoms": {"50 K": 9.9, "100 K": 19.6, "200 K": 33.2, "298 K": 42.2, "600 K": 59.0, "1000 K": 71.6}, "isochoric_heat_capacity_J_per_K_mol_atoms": {"50 K": 11.2, "100 K": 16.9, "200 K": 21.7, "298 K": 23.3, "600 K": 24.5, "1000 K": 24.8}, "isochoric_specific_heat_at_298_K_J_per_g_K": 0.228, "mean_on_site_force_constant_N_per_m": {"Hg": 50, "As": 118, "P": 146}, "rms_displacement_along_one_axis_at_298_K_Å": null, "rms_displacement_along_one_axis_at_0_K_Å": null, "rms_displacement_by_axis_at_298_K_Å": null}, "structure": {"cell": {"a": 6.904, "b": 5.561, "c": 7.248, "beta": 103.66}, "sites": [["Hg", "4c", 0.2305, 0, 0.4914], ["As", "4c", 0.0995, 0.4681, 0.8684], ["P", "4c", 0.1012, 0.0421, 0.8994]], "relaxed_in": "r²SCAN+rVV10", "starting_structure": "a calculated one from the Alexandria database"}, "ground_state": {"method": "r²SCAN+rVV10", "program": "dft", "energy_above_hull_meV_per_atom": 101, "magnetic_order": "none"}, "notes_on_the_results": {"notes": ["The force constants are from frozen waves at 6 distinct wavevectors, on a superlattice that is at least 8 Å across. The softest waves were calculated again with more k-points. 4 further waves were calculated apart, and the interpolation doesn't use them.", "For the interpolation, each force constant is shared among its pair's periodic images, with weights that fall as the seventh power of their distance, and the shares are then adjusted to meet Born and Huang's conditions of rotational invariance and zero stress. That leaves the modes at the superlattice's own wavevectors as they were calculated.", "Calculated apart, the lowest mode is 14 cm⁻¹ at q = (2/5, 0, 0), where the interpolation gives 12, and 15 cm⁻¹ at q = (2/5, 0, −2/5), where the interpolation gives 11, and 17 cm⁻¹ at q = (0, 2/5, 0), where the interpolation gives 21, and 4 cm⁻¹ at q = (0, 0, 1/8), where the interpolation gives 6.", "The zone's boundary is listed only where a wave doubles the cell. The softest mode there has 100% of its kinetic energy on Hg, and moves the atoms mostly along b. Hg moves furthest.", "A mode at Γ or on the zone's boundary is too soft, beside the calculation's noise, to be sure of its frequency or that it's real, so the displacements are unsettled and may be far off, and the sums at 50 to 200 K are less sure than the rest.", "The dispersion's lines are in the reciprocal axes of the conventional cell, and run from Γ up to the wave that doubles the primitive cell. A point with * is interpolated, which is least sure for the lowest branches, and can make a real mode imaginary, or an imaginary one real. On a superlattice under 10 Å across, a low mode with * can be off by half or more, as one was in our test of HfVGe.", "The remaining notes are on the crystal's structure and ground state.", "The crystal's relaxation moved far from the starting structure."]}, "run_times": {"this_property": ["r²SCAN+rVV10 single point, 150 runs: from 13 s (6 atoms, 768 k-points) to 9.9 min (48 atoms, 121 k-points) on 16 vCPUs, summing to 4.4 h.", "phonopy, phonon spectrum and thermal properties from given force constants (6 atoms): 2 s on 4 vCPUs (AMD EPYC).", "phonopy, phonon spectrum and thermal properties from given force constants (6 atoms): 1 s on 1 vCPU (Intel Xeon).", "phonopy, phonon density of states from given force constants (6 atoms): 1 s on 1 vCPU (Intel Xeon).", "phonopy, phonon dispersion from given force constants (6 atoms): 1 s on 1 vCPU (Intel Xeon).", "Together these used 70 vCPU-hours."]}}